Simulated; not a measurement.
{"formula": "EuZnGeS4", "space_group": "Fddd", "property": "relaxed structure and ground state", "method": {"name": "r²SCAN+D4", "program": "dft", "in_general": "The crystal is relaxed with density functional theory in a plane-wave PAW code, using r²SCAN+D4, with spin. That is r²SCAN, a meta-GGA functional, with the D4 correction for dispersion forces. DFT starts from a learned potential's guess (PET-MAD or PET-OMat) where that lies near the starting structure, and from the starting structure too where the guess goes far. A few collinear magnetic orders are tried wherever a moment survives, and the relaxation keeps the starting symmetry unless such an order lowers it. All this is at 0 K, for perfectly ordered crystals, without zero-point energy, spin–orbit coupling or a Hubbard U. D4 adds an attraction between pairs of atoms, whose strength goes by their elements, their numbers of neighbours and their estimated charges, and a term for triples. For many elements the pairs' strength can change abruptly with the number of neighbours, which put steps of up to 40 meV per atom in the energies of their measured crystals as we scaled the cells. Such steps turned up with Be, Na, Mg, K, Ca, Cr, Mn, Fe, Co, Ni, Rb, Sr, Tc, Ru, Pd, In, Sn, Cs, Ba, Eu, Re, Os, Tl and Pb, though seldom with some of them. Smaller ones, of up to about 7 meV per atom, also turned up with some of the other elements, most often Mo and W.", "caveats": ["r²SCAN can make the volume of a compound of divalent Eu 5% too small. It also binds trivalent Eu too weakly, by about 0.6 eV for each Eu atom beyond its usual error, in our test against measurement.", "The ground state's runs didn't search the filling of the open d or f shell, so a state of lower energy, perhaps with a gap, may have been missed.", "Its measured Zn–S and Ge–S bonds are about equally long, so Zn and Ge are probably mixed in the real crystal. Here they are ordered."]}, "notes": ["r²SCAN can make the volume of a compound of divalent Eu 5% too small. It also binds trivalent Eu too weakly, by about 0.6 eV for each Eu atom beyond its usual error, in our test against measurement.", "The dispersion term of r²SCAN+D4 can change abruptly with an atom's number of neighbours. As we scaled measured crystals' cells, this put steps of up to 4 meV per atom in the energies of some with Eu. We didn't check this crystal or its elements' references for such a step. One could make its cell and energy wrong."], "caution": "Some of these results are doubtful; see the notes after them.", "structure": {"origin_choice": 2, "cell": {"a": 12.144, "b": 20.317, "c": 20.364}, "sites": [["Eu", "8a", 0.125, 0.125, 0.125], ["Eu", "8b", 0.125, 0.125, 0.625], ["Eu", "16g", 0.125, 0.125, 0.3698], ["Zn", "32h", 0.0869, 0.2962, 0.2465], ["Ge", "32h", 0.1307, 0.2596, 0.7528], ["S", "32h", 0.0088, -0.0013, 0.9108], ["S", "32h", 0.0056, 0.2506, 0.6678], ["S", "32h", 0.0081, 0.3438, 0.4999], ["S", "32h", 0.0171, 0.0802, 0.751]], "relaxed_in": "r²SCAN+D4", "starting_structure": "a measured one from the Crystallography Open Database", "before_relaxation": {"space_group": "Fddd", "origin_choice": 2, "cell": {"a": 12.234, "b": 20.398, "c": 20.682}, "sites": [["Eu", "8a", 0.125, 0.125, 0.125], ["Eu", "8b", 0.125, 0.125, 0.625], ["Eu", "16g", 0.125, 0.125, 0.3732], ["Zn", "32h", 0.0862, 0.3041, 0.2498], ["Ge", "32h", 0.1241, 0.2625, 0.7505], ["S", "32h", 0.0007, 0, 0.9167], ["S", "32h", 0.0013, 0.2503, 0.667], ["S", "32h", 0.0044, 0.345, 0.4991], ["S", "32h", 0.0149, 0.0794, 0.7512]]}}, "values": {"volume_Å3_per_atom": 22.43, "density_g_per_cm3": 4.42, "formation_energy_eV_per_atom": -1.137, "band_gap_eV": 0.0, "magnetic_order": "ferrimagnetic", "net_spin_moment_μB_per_formula_unit": 3.52, "largest_atomic_spin_moment_μB": 6.82}, "measured": ["Measured at 296 K: a = 12.234 Å, b = 20.398 Å and c = 20.682 Å (Chi et al., RSC Advances, 2017; COD 7227463). The relaxed volume is 2.6% smaller. In the measured cell, the relaxed fractional coordinates put every atom within 0.18 Å of its measured place. One Zn atom's 4 nearest S in the measured crystal lie at a mean of 2.28 Å, and in the relaxed one the same atoms lie at a mean of 2.33 Å. Either the calculation or the measurement may be at fault, since published coordinates are often much less sure than the cell."], "notes_on_the_results": {"notes": ["Relaxed EuZnGeS₄: space group Fddd, 56 atoms in the primitive cell, 22.43 Å³ per atom, 4.42 g/cm³", "Neighbours: Eu1 has 8 S at 3.08 Å. Eu2 and Eu3 have 8 S at 2.99 to 3.14 Å. Zn has 4 S at 2.29 to 2.43 Å [ZnS₄, with angles of 96 to 129°]. Ge has 4 S at 2.18 to 2.32 Å [GeS₄ tetrahedron, angles 93 to 122°]. S1 has 2 Zn at 2.30 and 2.31 Å (76° apart) and 2 Eu at 2.99 and 3.08 Å. S2 has 2 Ge at 2.31 and 2.32 Å (87° apart) and 2 Eu at 3.06 and 3.14 Å. S3 and S4 have 1 Ge at 2.18 to 2.21 Å, 1 Zn at 2.29 to 2.43 Å (Ge–S–Zn 107 to 119°) and 2 Eu at 3.00 to 3.08 Å. The shortest Zn–Zn distance is 2.83 Å, Ge–Ge 3.20 Å, Zn–Ge 3.61 Å, Eu–Ge 3.77 Å and Eu–Zn 3.85 Å.", "DFT ends in this structure both from the starting structure and from a learned potential's guess.", "Formation energy: −1.137 eV per atom, from distorted bcc Eu (space group Cmme, antiferromagnetic in r²SCAN+D4), hcp Zn (space group P6_3/mmc), Ge (space group Fd-3m) and orthorhombic S₈ (space group Fddd).", "Magnetism: undecided, since the lowest states are too close to rank with confidence. One has opposed spins and no net moment, and the results here are for another, which is ferrimagnetic, with a net moment of 3.52 μB per formula unit (μ₀M = 0.261 T). Spins are opposed in all of the Eu1–Eu3 pairs at 4.99 Å and in none of the Eu2–Eu3 pairs at 5.20 Å. The pairs that S bridges at over 140° are Eu–S–Eu at 5.92 Å (145 to 154°), half opposed. The moments within atomic spheres, whose radii are about 0.4 of each atom's shortest bond and so grow with it, are Eu1 −6.76, Eu2 6.82, Eu3 6.78 μB.", "This is the lowest state found from 46 collinear starts. On the structure relaxed from parallel spins, rougher runs with fewer k-points give the states these energies in meV per Eu, by the share of pairs that are opposed: this order (all of Eu1–Eu3 at 4.99 Å, none of Eu2–Eu3 at 5.20 Å, all of Eu1–Eu3 at 5.92 Å and none of Eu2–Eu3 at 5.92 Å), −1.4; all of Eu1–Eu3 at 4.99 Å, none of Eu2–Eu3 at 5.20 Å, half of Eu1–Eu3 at 5.92 Å and half of Eu2–Eu3 at 5.92 Å, −1.3; 3/4 of Eu1–Eu3 at 4.99 Å, 1/4 of Eu2–Eu3 at 5.20 Å, 3/4 of Eu1–Eu3 at 5.92 Å and 1/4 of Eu2–Eu3 at 5.92 Å, −1.3; all of Eu1–Eu3 at 4.99 Å, all of Eu2–Eu3 at 5.20 Å, all of Eu1–Eu3 at 5.92 Å and all of Eu2–Eu3 at 5.92 Å, −1.2; parallel, 0. With the full k-points, and relaxed only where that promised a gain, this state lies 1.4 meV per Eu below parallel spins. Relaxing this order promised next to no gain, so its structure is the one to which the parallel start relaxed. The list leaves out further states, from −1.3 up.", "Band gap (r²SCAN+D4): none, or under 0.05 eV, as the valence and conduction bands touch or nearly do. The density of states at the Fermi level, averaged over about 0.1 eV, is 0.45 per eV per atom. Its spin polarisation is 19%, in favour of the majority spin. But r²SCAN puts europium's filled 4f states too high, which often closes a gap, and makes what is said of the two spins unreliable. The electrons here nearly fill whole bands, so the real crystal may well be a semiconductor."], "on_the_method": {"caveats": ["The density of states at the Fermi level, averaged over about 0.1 eV, is 0.45 per eV per atom. Its spin polarisation is 19%, in favour of the majority spin. But r²SCAN puts europium's filled 4f states too high, which often closes a gap, and makes what is said of the two spins unreliable."]}}, "run_times": {"this_calculation": ["The learned potential PET-OMat, first guess at the structure, which DFT may not use (56 atoms): 8 s on 4 vCPUs (Intel Xeon).", "r²SCAN+D4 single point, 50 runs (spin-polarised): from 31 s (56 atoms, 3×3×3 k-mesh, light settings) to 8.2 min (112 atoms, 36 k-points) on 16 vCPUs, summing to 75 min.", "r²SCAN+D4 relaxation, 2 runs (56 atoms, spin-polarised, 5 steps): 83 s (16 k-points) and 2.3 min (32 k-points) on 16 vCPUs.", "r²SCAN+D4 single point, with its SCF unconverged, 2 runs (56 atoms, 3×3×3 k-mesh, spin-polarised, light settings): 26 to 31 min each on 16 vCPUs (Intel Xeon).", "r²SCAN+D4 single point, with its SCF unconverged (56 atoms, 3×3×3 k-mesh, spin-polarised, light settings): 2.6 h on 32 vCPUs (AMD EPYC).", "r²SCAN+D4 single point, 2 runs (56 atoms, 3×3×3 k-mesh, spin-polarised, light settings): 14 min to 3.4 h each on 32 vCPUs.", "r²SCAN+D4 single point (56 atoms, 3×3×3 k-mesh, spin-polarised, light settings): 29 min on 16 vCPUs (AMD EPYC).", "r²SCAN+D4 single point with band energies (56 atoms, 72 k-points, bands at 46 k-points, spin-polarised): 2.8 min on 16 vCPUs (AMD EPYC).", "Together these used 247 vCPU-hours."]}}